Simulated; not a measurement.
{"formula": "CoFeRh4S8", "space_group": "F-43m", "property": "vacancy", "of": {"defect": "Co vacancy", "charge": 0}, "method": {"name": "r²SCAN supercell, relaxed in a fixed cell", "program": "dft", "known_error": "In 25 pure metals the vacancy's energy was 0.3 eV from the measured one on average and up to 1.1 eV off, and five vacancies other than O's in compounds with a gap were 0.2 to 1.1 eV too low; no alloy or metallic compound was checked, and of magnetic compounds only two oxides, whose O vacancies were 0.3 and 0.9 eV too high."}, "notes": ["It is in a ferrimagnetic supercell of 84 atoms that repeats every 12.1 Å.", "In the compound the chemical potential of Co is at most its element's, and wherever it is lower, the vacancy costs less by as much.", "Only the neutral defect was calculated, though in a crystal with a gap a charged one may cost less.", "The remaining notes are on the crystal's structure and ground state.", "r²SCAN's large moments can open a gap in a chalcogenide or pnictide of Fe, Co or Ni that is really a metal, as FeSe is, though a real gap may also be over twice as wide.", "r²SCAN can choose the wrong magnetic order, or give one to a crystal that really has none."], "caution": "The crystal's structure or ground state is in some doubt; see the notes after the results.", "values": {"formation_energy_with_its_atom_put_in_its_element_eV": 1.24, "the_same_with_no_atom_moved_eV": 1.38, "element_as": "ferromagnetic fcc Co (space group Fm-3m, lower in r²SCAN than its usual form)", "change_of_net_moment_muB": 5.0}, "structure": {"cell": {"a": 9.857}, "sites": [["Co", "4a", 0, 0, 0], ["Fe", "4c", 0.25, 0.25, 0.25], ["Rh", "16e", 0.625, 0.625, 0.625], ["S", "16e", 0.385, 0.385, 0.385], ["S", "16e", 0.8658, 0.8658, 0.8658]], "relaxed_in": "r²SCAN", "starting_structure": "a calculated one from the Alexandria database"}, "ground_state": {"method": "r²SCAN", "program": "dft", "energy_above_hull_meV_per_atom": 0, "magnetic_order": "ferrimagnetic"}, "notes_on_the_results": {"notes": ["Relaxing moves the nearest atoms: 4 S by 0.06 Å outwards.", "The crystal's gap in r²SCAN is 0.21 eV, and the vacancy leaves 2.0 empty states in it, about 0.1 eV above the valence band. Electrons or holes crowd the band of so small a cell, and an estimate of that, 0.04 eV, has been taken off the energy.", "A learned potential (PET-OMat) gave DFT its first guess, and found no other low minimum by pushing the atoms around this vacancy. A further starting structure for DFT had a new bond between two of the vacancy's anions. That gave no clearly lower form.", "The remaining notes are on the crystal's structure and ground state.", "A distortion to a lower symmetry strains the crystal by up to 0.2% and shifts atoms by up to 0.01 Å, which is averaged out in the structure that is given."]}, "run_times": {"this_property": ["The learned potential PET-OMat, relaxations of a supercell with a vacancy (83 atoms, 1 defect position): 61 s on 16 vCPUs (AMD EPYC).", "r²SCAN relaxation in a fixed cell, 3 runs (8 k-points, spin-polarised): from 2.4 min (84 atoms, 4 steps) to 8.0 min (83 atoms, 13 steps) on 16 vCPUs (AMD EPYC), summing to 13 min.", "r²SCAN single point, 4 runs (83 atoms, spin-polarised): from 84 s (8 k-points) to 4.6 min (3×3×3 k-mesh) on 16 vCPUs (AMD EPYC), summing to 11 min.", "r²SCAN single point, 2 runs (14 atoms, spin-polarised): 45 s (48 k-points) and 2.1 min (162 k-points) on 4 vCPUs (AMD EPYC).", "Together these used 7.0 vCPU-hours.", "Its runs, timed or not, include those on the perfect crystal, but not any shared ones behind its element's energy."]}}